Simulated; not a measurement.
{"formula": "V2O5", "space_group": "Pmmn", "property": "point defect", "of": {"defect": "S on O's site", "site": ["O", "4e", 0.25, 0.1032, 0.4852]}, "method": {"name": "HSE06 supercell at one k-point, with the atoms relaxed from where r²SCAN+rVV10 left them after a search in PBEsol, and corrected for its size, with r²SCAN+rVV10's changes of energy in a larger supercell of 224 atoms", "program": "VASP 6.6.1, with our DFT code for the band gap and the permittivities, and pydefect 0.10.1 for the correction", "known_error": "This sort of defect wasn't checked systematically, but donors' levels deeper than 0.1 eV were 0.3 eV from measured ones on average, and anion vacancies' 0.5 eV; those tests had no larger supercell and no relaxation in the hybrid."}, "notes": ["No charge more positive than +4 was calculated, though it may reach one, so a level may be missing. An electron that might trap itself beside it wasn't sought. Only the nearest neighbours are listed, so longer bonds may be left out. An element's sites are numbered in the order in which the structure lists them.", "In such a compound of V, HSE06's gap may be too wide as well as too narrow, and the levels' depths err with it.", "The remaining notes are on the crystal's structure and ground state.", "A real form can lie above another if it is made at high pressure or temperature. DFT can also misrank two forms, as r²SCAN puts rutile above anatase, and hcp Co above bcc.", "In our tests on thirteen oxides of pentavalent V, the gap in r²SCAN was from 13% narrower than the measured one to 30% wider, and more often wider."], "caution": "Some of these results are doubtful; see the notes after them.", "structure": {"origin_choice": 2, "cell": {"a": 3.535, "b": 11.564, "c": 4.222}, "sites": [["V", "4e", 0.25, 0.1018, 0.1118], ["O", "2a", 0.25, 0.25, 1.0064], ["O", "4e", 0.25, 0.1032, 0.4852], ["O", "4e", 0.25, 0.5687, 0.9962]], "relaxed_in": "r²SCAN+rVV10", "starting_structure": "a calculated one from the Materials Project"}, "values": {"host_band_gap_eV": 3.37, "stable_charges": [4, 0], "further_charges_may_be_stable": true, "transition_levels": [{"charges": "+4/0", "above_valence_band_eV": 2.38, "below_conduction_band_eV": 0.99}]}, "ground_state": {"method": "r²SCAN+rVV10", "program": "our DFT code", "energy_above_hull_meV_per_atom": 13, "magnetic_order": "none"}, "notes_on_the_results": {"notes": ["Charges from +4 to −2 were calculated, in a supercell of 112 atoms whose images lie 11.0 Å apart. There, at one mean-value k-point, away from Γ, VASP relaxed 105 defect structures with PBEsol, and then, with r²SCAN+rVV10, the best at each charge that the defect held. A relaxation stops, often at its first step in the second functional, once it is predicted to gain under 4 meV more in the first or 8 meV in the second, and that gain is counted. One that runs out of steps may have up to 50 meV left. The size correction (after Kumagai and Oba) uses a static permittivity of 5 to 27 by axis. Each of three sites of O had its own search through the charges. The numbers here are for the site O2, on which the defect costs least in r²SCAN+rVV10, to within 0.1 eV, in mid-gap.", "VASP then relaxed the perfect cell and six of the defect's structures in HSE06, on the same lattice but without dispersion forces. The perfect cell's atoms moved by up to 0.03 Å, which gained 0.65 eV, and the defect's structures were given the same moves beforehand. The valence-band top is the perfect cell's highest level, moved by r²SCAN's step from its k-point to the true top. The gap of 3.37 eV is HSE06's by our DFT code on r²SCAN's structure, plus the 0.11 eV by which relaxing widened it at the cell's k-point.", "With r²SCAN+rVV10, VASP also relaxed the states that are stable or nearly so in a larger supercell, of 224 atoms whose images lie 14.3 Å apart, and corrected them likewise. That changed their energies by +0.46 eV at +4, +0.21 eV at +3, +0.07 eV at +2, −0.01 eV at +1 and −0.03 eV at 0. HSE06 wasn't run in that cell, and its energies at those charges are given the same changes. A still larger cell might move a level by up to as much again, either way.", "As the Fermi level rises through the gap, the defect's charge goes from +4 to 0. (+4/0) lies 2.38 eV above the valence-band top and 0.99 eV below the conduction-band bottom. It takes more than one electron at once (negative U), and there the charge +3 lies 0.53 eV higher, +2 lies 0.15 eV higher and +1 lies 0.68 eV higher. No negative state was found to be stable in the gap.", "Counting from the valence-band top, the study from r²SCAN+rVV10's energies, in HSE06's gap of 3.26 eV on r²SCAN's structure, has (+4/0) at 2.29 eV.", "At a charge of 0, it has 1 V at 1.95 Å, where O had 1 V at 1.55 Å, and lies 0.3 Å off the site. At a charge of +4, it has 2 O at 1.55 Å, where O had 1 V at 1.55 Å (of which 1 V is now 2.79 Å away), and lies 1.0 Å off the site, and 2 O atoms have moved 0.8 Å towards the defect's site.", "At a charge of +2 it can rearrange, but the best such structure that was found misses being stable by 0.15 eV where it comes nearest: it has 1 O at 1.59 Å, where O had 1 V at 1.55 Å (of which 1 V is now 2.26 Å away), and lies 0.7 Å off the site, and one O atom has moved 0.8 Å towards the defect's site.", "The defect's own relaxation in HSE06 gained 0.21 eV at +4, 0.16 eV at +3, 0.11 eV at +2, 0.05 eV at +1 and 0.02 eV at 0.", "The levels on the other sites are only for information, and are from r²SCAN+rVV10's energies in the first supercell, counted from HSE06's valence-band top. On O1 it costs 0.85 eV more in mid-gap, and has (+4/+3) at 1.35 eV; (+3/0) unsettled at 2.53 eV. On O3 it costs 1.94 eV more in mid-gap, and has (+4/0) at 2.11 eV. So a lower state on another site may have been missed.", "The remaining notes are on the crystal's structure and ground state.", "The crystal's relaxation moved far from the starting structure.", "The crystal lies 13 meV per atom above another structure of this formula, one from our own calculations in space group P4/n."]}, "run_times": {"this_property": ["Our DFT code, r²SCAN single point, 2 runs (14 atoms): 8 s (48 k-points) and 14 s (224 k-points) on 4 vCPUs (AMD EPYC).", "Our DFT code, r²SCAN single point with band energies (14 atoms, 48 k-points, bands at 97 k-points): 6 s on 16 vCPUs (AMD EPYC).", "Our DFT code, r²SCAN single point with band energies, 3 runs (14 atoms): from 8 s (48 k-points, bands at 8 k-points) to 13 s (120 k-points, bands at 4 k-points) on 4 vCPUs (AMD EPYC), summing to 31 s.", "Our DFT code, HSE06 single point with band energies (14 atoms, 64 k-points, bands at 3 k-points): 50 s on 16 vCPUs (AMD EPYC).", "Our DFT code, r²SCAN DFPT Γ-point phonons, permittivity and Born charges with their ground state (14 atoms, 100 k-points, further k-points of its own for the field's response): 26 s on 16 vCPUs (AMD EPYC).", "pydefect, finite-size charge corrections, 131 runs: 2 to 17 s each on 4 vCPUs, summing to 7.8 min.", "Its runs, timed or not, include those on the perfect crystal, and the semilocal search for the defect's structures."]}}